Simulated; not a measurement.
{"formula": "SbNS", "space_group": "P2_1/c", "property": "relaxed structure and formation energy", "method": {"name": "r²SCAN+rVV10", "program": "dft", "known_error": "On layered crystals in our tests, it missed measured formation enthalpies by 0.08 eV per atom and volumes by 1.9% on average. Its competing phases and elements may have used any of our builds. Put on one zero, their energies agreed within 0.13 meV per atom in nine of ten, but about one magnetic run in fifty ended in another state."}, "notes": ["The values with spin–orbit coupling rest on a further run, with no atom moved. All the others leave it out.", "The hull is built from a list of measured and predicted phases of these elements, in the same method. Most of those were relaxed by a learned potential and then loosely by DFT, which in a few left the potential's cell as it was.", "The formation energy is relative to rhombohedral Sb, N₂ molecules and orthorhombic S₈.", "Our list of phases has no other structure of this formula, so none was compared.", "The gap in r²SCAN+rVV10 is typically 20 to 30% too narrow, by our tests."], "structure": {"cell": {"a": 8.523, "b": 5.009, "c": 8.61, "beta": 97.03}, "sites": [["Sb", "4e", 0.0964, 0.1656, 0.4107], ["N", "4e", 0.4971, 0.1062, 0.0142], ["S", "4e", 0.1563, 0.6841, 0.7217]], "relaxed_in": "r²SCAN+rVV10", "before_relaxation": {"source": "a calculated one from the Alexandria database", "space_group": "P2_1/c", "cell": {"a": 9.633, "b": 5.056, "c": 8.775, "beta": 97.81}, "sites": [["Sb", "4e", 0.087, 0.1675, 0.412], ["N", "4e", 0.4822, 0.0969, 0.0205], ["S", "4e", 0.1384, 0.6716, 0.7183]]}}, "values": {"formation_energy_eV_per_atom": -0.103, "energy_above_hull_meV_per_atom": 90, "cohesive_energy_eV_per_atom": 3.66, "band_gap_eV": 1.49, "gap_is_direct": false, "least_direct_gap_eV": 1.87, "density_g_per_cm3": 3.06, "volume_Å3_per_atom": 30.4, "magnetic_order": "none", "formation_energy_with_spin_orbit_eV_per_atom": -0.1, "band_gap_with_spin_orbit_eV": 1.39, "least_direct_gap_with_spin_orbit_eV": 1.83, "dimensions_of_bonding": 2, "is_polar": false, "nearest_neighbours_Å": {"N–N": 1.09, "Sb–S": 2.43}, "neighbours": {"Sb": "2 S at 2.43 and 2.49 Å (99° apart) and 1 Sb at 2.91 Å [1 more S at 3.59 Å]", "N": "1 N at 1.09 Å", "S": "2 Sb at 2.43 and 2.49 Å (107° apart)"}, "lowest_mixture_of_other_formulas": [{"formula": "Sb2S3", "space_group": "Pnma", "share_of_atoms": 0.556, "formation_energy_eV_per_atom": -0.319, "structure_is_from": "the Materials Project"}, {"formula": "N2", "space_group": "P4_2/mnm", "share_of_atoms": 0.333, "formation_energy_eV_per_atom": -0.047, "structure_is_from": "the Materials Project"}, {"formula": "Sb", "share_of_atoms": 0.111}], "energy_above_that_mixture_meV_per_atom": 90}, "notes_on_the_results": {"notes": ["DFT reaches this structure both by itself and after a learned potential has taken the relaxation's first steps. No distortion of lower symmetry was looked for, except any that an order of spins or orbitals brings, so the crystal may be unstable against one.", "The strongest bonds, judged by their lengths, form layers and separate N₂ groups, and the shortest contact between those is Sb–N at 3.61 Å.", "No moments survive from a start with parallel spins.", "The band gap is indirect, from the zone-boundary point k = (0, 0.5, 0.5) to Γ. The least direct gap lies at the zone-boundary point k = (0.5, 0, 0). Here k is in the reciprocal axes of the conventional cell."]}, "run_times": {"relaxation_and_ground_state": ["The learned potential PET-MAD, first guess at the structure, which DFT may not use (12 atoms): 14 s on 4 vCPUs (AMD EPYC).", "r²SCAN+rVV10 single point, 3 runs (12 atoms): from 9 s (16 k-points) to 17 s (24 k-points, spin-polarised) on 4 vCPUs (AMD EPYC), summing to 41 s.", "r²SCAN+rVV10 relaxation, 4 runs (12 atoms): from 8 s (24 k-points, 2 steps) to 19 s (24 k-points, 14 steps) on 16 vCPUs (AMD EPYC), summing to 57 s.", "r²SCAN+rVV10 relaxation (12 atoms, 16 k-points, 10 steps): 34 s on 4 vCPUs (AMD EPYC).", "r²SCAN+rVV10 single point with band energies, 3 runs (12 atoms, 24 k-points): from 7 s (bands at 27 k-points) to 12 s (bands at 84 k-points) on 16 vCPUs (AMD EPYC), summing to 27 s.", "r²SCAN+rVV10 single point with band energies, 3 runs (12 atoms, 24 k-points): from 10 s (bands at 12 k-points) to 14 s (bands at 8 k-points) on 4 vCPUs (AMD EPYC), summing to 34 s.", "r²SCAN+rVV10+SOC single point with band energies (12 atoms, 16 k-points, bands at 14 k-points): 11 s on 16 vCPUs (AMD EPYC).", "Together these used 34 vCPU-minutes."]}}